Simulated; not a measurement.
{"formula": "Nb2RhIrGe2", "space_group": "Pm", "property": "orbital make-up of the electronic states", "method": {"name": "r²SCAN, with Löwdin's projections of the states", "program": "our DFT code", "known_error": "In our tests on 61 crystals, our DFT code and VASP agreed within 0.05 eV on a centre and 1 point on a share nine times in ten, but another choice of orbitals often changes a share by 10 to 60% of itself, and typically moves a centre by 0.1 eV, or by 0.3 for an early metal's d and 0.7 for a metal's p."}, "notes": ["Our DFT code projects the states on free atoms' orbitals, made orthogonal by Löwdin's method, and our own script averages over energy, so counts and shares are approximate.", "A shell's centre is the mean energy of the middle 80% of its filled states, over all its element's atoms, and its marks are the means around their 10% and 90% points. Its count includes its share of the bonds, so a formally empty shell has one too.", "Energies are from the valence-band top, and states are counted down to −12 eV, or −17 for Nb 4d, Ge 4s and Ge 4p. A shell may have gaps between its marks, so its centre is a mean and needn't be a level. Weight in a distant band can pull a mark far out, and the centre too.", "The shares of the highest filled and the lowest empty state are means over any states that are degenerate with them. Those within 0.3 eV can differ, since a flatter band nearby can outweigh that state.", "The rest of the states lies in shells that aren't named, such as most elements' outer s, or in no orbital, as between the atoms. Most metals' empty p shells aren't projected on, so their neighbours' counts and shares take in part of that weight.", "These states are calculated without spin–orbit coupling, which would split Ir 5d.", "The remaining notes are on the crystal's structure and ground state.", "In an intermetallic compound, boride, carbide or silicide of a transition metal, the gap in r²SCAN can be too wide as well as too narrow."], "values": {"filled_shells": {"Nb 4d": {"electrons_per_atom": 4.1, "centre_eV": -2.26, "lower_mark_eV": -5.5, "upper_mark_eV": -0.5}, "Rh 4d": {"electrons_per_atom": 8.2, "centre_eV": -3.12, "lower_mark_eV": -4.6, "upper_mark_eV": -1.6}, "Ir 5d": {"electrons_per_atom": 7.9, "centre_eV": -3.28, "lower_mark_eV": -4.9, "upper_mark_eV": -1.6}, "Ge 4s": {"electrons_per_atom": 1.4, "centre_eV": -8.82, "lower_mark_eV": -9.8, "upper_mark_eV": -4.0}, "Ge 4p": {"electrons_per_atom": 3.0, "centre_eV": -2.92, "lower_mark_eV": -5.2, "upper_mark_eV": -0.5}}, "shares_within_0.3_eV_of_the_valence_band_top_percent": {"Nb 4d": 34, "Ge 4p": 30, "Ir 5d": 18, "Rh 4d": 12, "the rest": 6}, "shares_within_0.3_eV_of_the_conduction_band_bottom_percent": {"Nb 4d": 91, "Ge 4p": 5, "Rh 4d": 1, "Ir 5d": 1, "the rest": 2}, "shares_of_the_highest_filled_state_percent": {"Ge 4p": 65, "Ir 5d": 15, "Nb 4d": 10, "Rh 4d": 4, "the rest": 5}, "shares_of_the_lowest_empty_state_percent": {"Nb 4d": 99, "the rest": 1}}, "structure": {"cell": {"a": 7.304, "b": 4.217, "c": 13.985, "beta": 100.03}, "sites": [["Nb", "1a", 0, 0, 0], ["Nb", "1a", 0.2487, 0, 0.7499], ["Nb", "1a", 0.4988, 0, 0.5003], ["Nb", "1a", 0.7496, 0, 0.2488], ["Nb", "1b", 0.0014, 0.5, 0.5005], ["Nb", "1b", 0.2494, 0.5, 0.2487], ["Nb", "1b", 0.5001, 0.5, 0.0007], ["Nb", "1b", 0.7515, 0.5, 0.7508], ["Rh", "1a", 0.1872, 0, 0.5628], ["Rh", "1a", 0.6876, 0, 0.0617], ["Rh", "1a", 0.9376, 0, 0.8131], ["Rh", "1b", 0.1868, 0.5, 0.0617], ["Ir", "1a", 0.4374, 0, 0.3122], ["Ir", "1b", 0.4376, 0.5, 0.813], ["Ir", "1b", 0.688, 0.5, 0.5628], ["Ir", "1b", 0.9373, 0.5, 0.3124], ["Ge", "1a", 0.1252, 0, 0.3756], ["Ge", "1a", 0.3744, 0, 0.1236], ["Ge", "1a", 0.6265, 0, 0.8756], ["Ge", "1a", 0.8766, 0, 0.626], ["Ge", "1b", 0.1237, 0.5, 0.8753], ["Ge", "1b", 0.3736, 0.5, 0.625], ["Ge", "1b", 0.6249, 0.5, 0.375], ["Ge", "1b", 0.8745, 0.5, 0.1236]], "relaxed_in": "r²SCAN", "starting_structure": "a calculated one from the Open Quantum Materials Database"}, "ground_state": {"method": "r²SCAN", "program": "our DFT code", "energy_above_hull_meV_per_atom": 3, "magnetic_order": "none"}, "run_times": {"this_property": ["Our DFT code, r²SCAN single point with density of states (24 atoms, 84 k-points, 416-point k-mesh for the density of states): 6.8 min on 16 vCPUs (Intel Xeon)."]}}